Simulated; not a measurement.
{"formula": "YMgCuP2", "space_group": "P3m1", "property": "Seebeck coefficient against doping and temperature", "of": {"carriers": "electrons"}, "method": {"name": "Boltzmann equation at a constant relaxation time, on HSE06's bands with spin–orbit coupling, as our own script fitted them to its levels and r²SCAN's", "program": "The DFT code and BoltzTraP2 26.3.1", "known_error": "In our tests on 16 doped crystals with gaps under 1 eV in r²SCAN, it missed 66 measured coefficients by 20 μV/K in the median, and nine in ten by under 70."}, "notes": ["BoltzTraP2 interpolated the bands from 491 k-points that symmetry leaves distinct, and misses further points near the edges by about 1 meV.", "Each mass is that of one parabolic band with as many electrons and the same conductivity or Seebeck coefficient. Those are of the electrons alone, and count the undoped crystal's own among them.", "The values without an axis are for grains of all orientations side by side.", "While one sign of carrier conducts, the coefficient depends on how the relaxation time changes with energy, and not on its length. The second set of values has scattering in proportion to the density of states, which in doped crystals missed measurements by more, nearly always falling short, and sometimes had the wrong sign.", "Doping only moves the Fermi level in the static crystal's bands, which is crude at 10²¹ per cm³. Phonon drag and polarons are left out, and whether the crystal can be so doped or so heated isn't calculated."], "caution": "Some of these results are doubtful; see the notes after them.", "values": {"net_doping_per_cm3": [1e+18, 1e+19, 1e+20, 1e+21], "seebeck_coefficient_microvolt_per_K": {"300 K": [-519, -322, -143, -50], "600 K": [-613, -419, -230, -96], "900 K": [-220, -470, -291, -133]}, "seebeck_coefficient_with_scattering_by_density_of_states_microvolt_per_K": {"300 K": [-465, -271, -101, -9], "600 K": [-545, -358, -170, -41], "900 K": [110, -376, -221, -76]}, "seebeck_coefficient_by_axis_microvolt_per_K": {"a": {"300 K": [-522, -326, -148, -56], "600 K": [-621, -428, -239, -105], "900 K": [-201, -480, -303, -142]}, "c": {"300 K": [-510, -313, -132, -21], "600 K": [-589, -394, -201, -48], "900 K": [-301, -431, -246, -77]}}, "conductivity_over_relaxation_time_1e18_per_ohm_m_s": {"300 K": [0.059, 0.59, 5.7, 46], "600 K": [0.054, 0.54, 5.3, 46], "900 K": [0.11, 0.51, 4.9, 45]}, "conductivity_over_relaxation_time_by_axis_1e18_per_ohm_m_s": {"a": {"300 K": [0.063, 0.63, 6.2, 57], "600 K": [0.061, 0.6, 6.0, 57], "900 K": [0.14, 0.6, 5.9, 57]}, "c": {"300 K": [0.051, 0.51, 4.7, 24], "600 K": [0.042, 0.41, 3.9, 22], "900 K": [0.065, 0.33, 3.1, 19]}}, "undoped_seebeck_coefficient_microvolt_per_K": {"600 K": 121, "900 K": 71}, "undoped_seebeck_coefficient_with_scattering_by_density_of_states_microvolt_per_K": {"600 K": 447, "900 K": 314}, "undoped_seebeck_coefficient_by_axis_microvolt_per_K": {"a": {"600 K": 177, "900 K": 95}, "c": {"600 K": -129, "900 K": -43}}, "undoped_conductivity_over_relaxation_time_1e18_per_ohm_m_s": {"600 K": 0.0051, "900 K": 0.11}, "undoped_conductivity_over_relaxation_time_by_axis_1e18_per_ohm_m_s": {"a": {"600 K": 0.0062, "900 K": 0.14}, "c": {"600 K": 0.0028, "900 K": 0.056}}, "undoped_carriers_of_each_sign_per_cm3": {"600 K": 3.7e+16, "900 K": 8.8e+17}, "fermi_level_above_the_conduction_band_bottom_eV": {"300 K": [-0.09, -0.03, 0.05, 0.25], "600 K": [-0.24, -0.12, 0.01, 0.23], "900 K": [-0.38, -0.23, -0.05, 0.21]}, "conductivity_mass_in_electron_masses": {"300 K": [0.48, 0.48, 0.5, 0.61], "600 K": [0.52, 0.52, 0.53, 0.62], "900 K": [0.56, 0.56, 0.57, 0.63]}, "seebeck_mass_in_electron_masses": {"300 K": [1.2, 1.2, 1.2, 1.7], "600 K": [1.3, 1.3, 1.3, 1.7], "900 K": [1.4, 1.4, 1.5, 1.7]}, "highest_power_factor_over_relaxation_time_1e10_W_per_m_K2_s": {"300 K": 12, "600 K": 42, "900 K": 79}, "doping_at_that_power_factor_per_cm3": {"300 K": 1e+20, "600 K": 1e+21, "900 K": 1e+21}, "seebeck_coefficient_at_that_power_factor_microvolt_per_K": {"300 K": -133, "600 K": -96, "900 K": -133}, "with_a_coefficient_of_at_least_100_microvolt_per_K": {"highest_power_factor_over_relaxation_time_1e10_W_per_m_K2_s": {"600 K": 41}, "doping_at_that_power_factor_per_cm3": {"600 K": 9e+20}, "seebeck_coefficient_at_that_power_factor_microvolt_per_K": {"600 K": -100}}, "gap_of_these_bands_eV": 0.77}, "structure": {"cell": {"a": 4.022, "c": 6.752}, "sites": [["Y", "1a", 0, 0, 0], ["Mg", "1b", "1/3", "2/3", 0.3996], ["Cu", "1c", "2/3", "1/3", 0.6759], ["P", "1b", "1/3", "2/3", 0.767], ["P", "1c", "2/3", "1/3", 0.2575]], "relaxed_in": "r²SCAN", "starting_structure": "a calculated one, made by putting other elements into a structure from the Materials Project or the Crystallography Open Database and relaxing it with the learned potential PET-OMat"}, "ground_state": {"method": "r²SCAN", "program": "dft", "energy_above_hull_meV_per_atom": 0, "magnetic_order": "none"}, "notes_on_the_results": {"notes": ["The bands are r²SCAN's, corrected by a fit to HSE06's own levels at 60 k-points. Near the edges the fit misses a point that is left out of it by about 2 meV, on average.", "The bands have a gap of 0.77 eV, against a gap of 0.38 eV in r²SCAN with spin–orbit coupling.", "Within 0.3 eV of their bottom, the conduction bands have minima at L (3 valleys). Valleys with a barrier of under 15 meV between them count as one.", "The undoped crystal's own electrons and holes change the coefficient by 10 μV/K or more up to 10¹⁹ per cm³ at 900 K, and the second set's often at heavier doping and lower temperature too. Those values hang on the gap, and on giving electrons and holes the same relaxation time.", "The undoped values hang on the gap, and the coefficient above all on the assumption that electrons and holes have the same relaxation time. At 600 K they hold only for a perfect crystal, since a real one's defects can outnumber so few carriers. At 300 K the gap is too wide for the sums to give them.", "The highest power factor is sought among the dopings of 10¹⁷ to 10²¹ per cm³ that give the coefficient the carriers' own sign, and leave the Fermi level within 0.5 eV of the gap. At 600 and 900 K it is still rising at one of those limits. At 600 K its coefficient is under 100 μV/K in size, so the carriers' own conduction of heat would leave a poor thermoelectric.", "The remaining notes are on the crystal's structure and ground state.", "In r²SCAN, a gap as narrow as this crystal's is often half the real one, or less."]}, "run_times": {"this_property": ["r²SCAN+SOC single point with band energies, 3 runs (5 atoms, 243 k-points): from 8 s (bands at 54 k-points) to 15 s (bands at 233 k-points) on 16 vCPUs (AMD EPYC), summing to 38 s.", "r²SCAN+SOC single point with band energies, 4 runs (5 atoms, 243 k-points): from 31 s (bands at 12 k-points) to 51 s (bands at 37 k-points) on 4 vCPUs (Intel Xeon), summing to 2.7 min.", "Gaussian-process model of a hybrid's correction to the bands, 3 runs: 1 to 2 s each on 4 vCPUs (AMD EPYC), summing to 4 s.", "HSE06+SOC single point with band energies, 2 runs (5 atoms, 75 k-points, light settings): 64 s (bands at 20 k-points) and 71 s (bands at 28 k-points) on 16 vCPUs (AMD EPYC).", "BoltzTraP2, band interpolation and Boltzmann transport (5 atoms, 8 bands, 491 irreducible k-points): 25 s on 4 vCPUs (AMD EPYC).", "BoltzTraP2, band interpolation and search for valleys (5 atoms, 8 bands, 491 irreducible k-points): 26 s on 4 vCPUs (AMD EPYC).", "Together these used 60 vCPU-minutes."]}}